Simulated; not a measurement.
{"formula": "Cu3Se4", "space_group": "C2/m", "property": "orbital make-up of the electronic states", "method": {"name": "r²SCAN, with Löwdin's projections of the states", "program": "our DFT code", "known_error": "In our tests on 61 crystals, our DFT code and VASP agreed within 0.05 eV on a centre and 1 point on a share nine times in ten, but another choice of orbitals often changes a share by 10 to 60% of itself, and typically moves a centre by 0.1 eV, or by 0.3 for an early metal's d and 0.7 for a metal's p."}, "notes": ["Our DFT code projects the states on free atoms' orbitals, made orthogonal by Löwdin's method, and our own script averages over energy, so counts and shares are approximate.", "A shell's centre is the mean energy of the middle 80% of its filled states, over all its element's atoms, and its marks are the means around their 10% and 90% points. Its count includes its share of the bonds, so a formally empty shell has one too.", "Energies are from the Fermi level, and states are counted down to −12 eV, or −17 for Se 4p. A shell may have gaps between its marks, so its centre is a mean and needn't be a level. Weight in a distant band can pull a mark far out, and the centre too.", "Densities of states are of both spins, and are converged to about 5%, except beside narrow peaks and in dips. Those at the Fermi level are averaged over about 0.1 eV, so beside a steep edge they take in its tail.", "The rest of the states lies in shells that aren't named, such as most elements' outer s, or in no orbital, as between the atoms. Most metals' empty p shells aren't projected on, so their neighbours' counts and shares take in part of that weight.", "These states are calculated without spin–orbit coupling, which would split Se 4p."], "values": {"filled_shells": {"Cu 3d": {"electrons_per_atom": 9.6, "centre_eV": -2.78, "lower_mark_eV": -4.1, "upper_mark_eV": -1.5}, "Se 4p": {"electrons_per_atom": 4.5, "centre_eV": -3.62, "lower_mark_eV": -6.1, "upper_mark_eV": -0.7}}, "states_at_the_fermi_level_per_eV_per_atom": 0.53, "mean_states_per_eV_per_atom_in_ranges_from_the_fermi_level": {"−1.5 to 0 eV": 0.68, "−0.3 to 0 eV": 0.63, "0 to 0.3 eV": 0.52, "0 to 1.5 eV": 0.29}, "shares_at_the_fermi_level_percent": {"Se 4p": 65, "Cu 3d": 29, "the rest": 6}, "states_at_the_fermi_level_per_eV_per_atom_of_its_element": {"Cu 3d": 0.36, "Se 4p": 0.6}}, "structure": {"cell": {"a": 12.784, "b": 3.614, "c": 6.138, "beta": 113.06}, "sites": [["Cu", "2a", 0, 0, 0], ["Cu", "4i", 0.3004, 0, 0.3361], ["Se", "4i", 0.077, 0, 0.6892], ["Se", "4i", 0.345, 0, 0.7734]], "relaxed_in": "r²SCAN", "starting_structure": "a calculated one from the Alexandria database"}, "ground_state": {"method": "r²SCAN", "program": "our DFT code", "energy_above_hull_meV_per_atom": 78, "magnetic_order": "none"}, "notes_on_the_results": {"notes": ["Within 1.5 eV of the Fermi level the density of states, per eV and atom and averaged over about 0.1 eV, is highest (0.85) at −1.35 eV. Within 1.5 eV of the Fermi level it is lowest (0.016) at +1.40 eV."]}, "run_times": {"this_property": ["Our DFT code, r²SCAN single point with density of states (7 atoms, 700 k-points, 4,332-point k-mesh for the density of states): 39 s on 16 vCPUs (AMD EPYC)."]}}